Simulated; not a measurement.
{"formula": "BiTa7O19", "space_group": "P-6c2", "property": "refractive index and optical absorption", "method": {"name": "r²SCAN by independent particles, moved to HSE06's gap, without excitons, local fields, phonons or spin–orbit coupling", "program": "dft", "known_error": "In our tests on 54 crystals with direct gaps over 1.2 eV, it missed the refractive index measured below the gap by 3% on average, while Abbe numbers were about a quarter too high, and absorption near the edge was often only half the measured."}, "notes": ["If p, d or f levels of Bi form a band edge, spin–orbit coupling mixes them, which can brighten a weak or forbidden transition, though not one that parity forbids.", "The onsets share the error of HSE06's gap. In our tests on 35 oxides of early transition metals to which it gave over 4 eV, HSE06's gap was always wider than the measured one, mostly an edge of absorption, by 1.0 eV on average.", "The remaining notes are on the crystal's structure and ground state.", "With spin–orbit coupling a gap in r²SCAN is usually too narrow, so it needn't be nearer the real one than the gap without."], "caution": "Some of these results are doubtful; see the notes after them.", "values": {"refractive_index_at_long_wavelengths": 2.23, "electronic_permittivity": 4.99, "refractive_index_at_589_nm": 2.3, "refractive_index_at_589_nm_by_polarisation": {"across c": 2.28, "along c": 2.34}, "birefringence_at_long_wavelengths": 0.05, "birefringence_at_589_nm": 0.058, "abbe_number": 25, "onset_of_direct_absorption_at_1_per_μm_eV": 4.54, "onset_above_band_gap_eV": 0.08, "onset_of_direct_absorption_at_10_per_μm_eV": 4.75, "direct_absorption_at_589_nm_per_μm": 0, "efficiency_of_an_ideal_solar_cell_0.5_μm_thick_by_direct_absorption_percent": 0.0}, "structure": {"cell": {"a": 6.226, "c": 20.055}, "sites": [["Bi", "2a", 0, 0, 0], ["Ta", "2c", "1/3", "2/3", 0], ["Ta", "12l", 0.0266, 0.3341, 0.1564], ["O", "4g", 0, 0, 0.134], ["O", "4h", "1/3", "2/3", 0.1669], ["O", "6k", 0.0437, 0.2922, 0.25], ["O", "12l", 0.0991, 0.3832, 0.0571], ["O", "12l", 0.4209, 0.0875, 0.6537]], "relaxed_in": "r²SCAN", "starting_structure": "a measured one from the Crystallography Open Database"}, "ground_state": {"method": "r²SCAN", "program": "dft", "energy_above_hull_meV_per_atom": 0, "magnetic_order": "none"}, "notes_on_the_results": {"notes": ["Every transition is moved up by 0.91 eV, which makes the least direct gap 4.52 eV, as in HSE06. The band gap in HSE06 is 4.45 eV, and without phonons nothing is absorbed between the two.", "The transition across r²SCAN's least direct gap, at M, is weak: its Kane energy 2|p|²/m is 0.16 eV, as a mean over polarisations (0.00 across c and 0.47 along c). That is summed over the 2 transitions within about 0.03 eV of the lowest. The first transition at that point whose mean Kane energy is 1 eV or more lies 0.55 eV higher.", "The polarisations' onsets lie close together: their spread, from where one reaches 1 per μm to where all do, is 0.02 eV.", "Up to 12 eV, the mean ε₂, smoothed, has peaks of 8.3 at 6.4 eV and 4.2 at 9.3 eV.", "Spin–orbit coupling, which is left out, narrows the least direct gap by 0.46 eV, and may move the onsets by as much.", "The remaining notes are on the crystal's structure and ground state.", "The ground state's band edges weren't searched for again with spin–orbit coupling, so its gap with that may be too wide.", "Without spin–orbit coupling, a wide gap in r²SCAN of an oxide of Bi is typically within about 10% of the measured edge of absorption."]}, "run_times": {"this_property": ["HSE06 single point with band energies (54 atoms, 9 k-points, bands at 1 k-point): 61 s on 16 vCPUs (AMD EPYC).", "r²SCAN single point with independent-particle optics, 2 runs (54 atoms, 50 k-points): 42 s (1 k-point for the optics, 159 empty bands) and 18 min (220 empty bands) on 16 vCPUs (AMD EPYC).", "Together these used 5.3 vCPU-hours."]}}